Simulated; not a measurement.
{"fragment": "CH2NCH", "formula": "C2H3N", "face": "CoAl(110)", "about": "Part of a network of reactions for the thermal atomic layer deposition of CoAl on itself. The slab was cut from the crystal at rev-vdW-DF2's lattice (a = 2.839 Å), and is 6.2 Å thick, with its lowest 50% of atoms held and Al and Co outermost. It's the face that NiAl and RhAl have lowest in rev-vdW-DF2, and its surface energy is 5% above that of CoAl's own lowest, (210), at the middle of the film's range of chemical potentials. In rev-vdW-DF2's tests of this slab with Cl, CO and an adatom, a finer k-mesh than the energies' moved an energy of adsorption by up to 0.02 eV (0.8%), a wider cell (where the site was the same) by 0.006 eV (0.3%), and more held layers by 0.04 eV (1.9%), where the percentages are of those energies' mean size. The clean slab has no moment in rev-vdW-DF2, but r²SCAN+rVV10 has a magnetic state that is 41 meV an atom lower, which isn't used.", "method": "Plane-wave PAW DFT. rev-vdW-DF2 made the structures and vibrations, from starts that learned potentials proposed, and r²SCAN+rVV10, optB88-vdW and RPBE are single points on those structures. optB88-vdW is close kin to rev-vdW-DF2, so their agreement shows little, and RPBE has no dispersion, so it binds large fragments too weakly. A star marks what is adsorbed. Each fragment is alone in its cell on a clean face, where a film that grows is crowded and rough. Energies are electronic, with no zero-point energy unless they say so. The slab is Al32Co32, with its lowest 32 atoms held, in a cell of 0.91 nm² by 22.5 Å, with a dipole correction. Its k-mesh is 2×2 shifted for structures and 3×3 shifted for energies, which are extrapolated from a Gaussian smearing of 0.2 eV. Each energy had a search for lower electronic states. rev-vdW-DF2's also tested for a magnet, and the other methods have spin only where it found one. Free molecules and solids were relaxed in rev-vdW-DF2 too, in cells and meshes of their own, and each method has one cutoff for them and the slab. Atoms count as bonded within 1.22 times the sum of their covalent radii plus 0.1 Å, and hollows of different stacking aren't told apart. Wavenumbers are with the slab held still, so by the reduced mass the stretch of a bond to one of its atoms is too low, by up to about half where that atom is much the lighter.", "search": "The learned potential PET-MAD relaxed 112 starts, which were made by docking it at random sites. It then tried 64 changes to the lowest. Another learned potential relaxed 144 more starts. DFT relaxed 4 of the proposed structures.", "known_errors": ["Against 9 binding energies of H, O and small molecules on Ru, Rh and Ir, derived from measurements, the mean absolute error was 0.33 eV (29% of the mean size) in rev-vdW-DF2, 0.49 (43%) in r²SCAN+rVV10, 0.33 (29%) in optB88-vdW and 0.29 (25%) in RPBE. In rev-vdW-DF2, all of them were too strong. RPBE's error is mostly that of NH₃ and two alkanes, which it binds too weakly or not at all. In rev-vdW-DF2, 7 differences between them of over 0.2 eV (0.61 on average) were 25% off, and 100% had the right sign. So rev-vdW-DF2 missed our pass mark (0.2 eV and 25%, with differences under 50% off and 85% right in sign). Trends between faces are barely tested. No measured case had a halogen, a precursor or a large ligand, or was on Mo or a compound.", "A random 75 early fragments were searched again, about three times as hard and from another seed. In rev-vdW-DF2 that found a state over 0.1 eV lower (3% of a mean formation energy) in 6 of them, by at most 0.8 eV. The larger ones among them had had about 50 to 65 starts on PET-MAD, where later ones have 112."], "first_starts_that_became_something_else_on_PET-MAD": {"CH2NC* + H*": 4}, "formation_energy_eV": {"reaction": "2 CH4(g) + NH3(g) → CH2NCH* + 4 H2(g)", "rev-vdW-DF2": 2.3, "r²SCAN+rVV10": 2.51, "optB88-vdW": 2.34, "RPBE": 3.48, "range": "1.18 eV, 44% of their mean size (0.21 eV without RPBE)", "signs": "agree"}, "in_rev-vdW-DF2": {"bonded": "C to 1 Al and 2 Co; N to 1 Al and 1 Co; C to 1 Co", "bonds_to_the_slab_Å": {"C1–Co(s)": [1.85, 2.25], "C1–Al(s)": [2.39], "N3–Co(s)": [1.95], "N3–Al(s)": [1.99], "C4–Co(s)": [2.06]}, "own_bonds_Å": {"C1–H2": 1.11, "C1–N3": 1.41, "N3–C4": 1.39, "C4–H5": 1.09, "C4–H6": 1.1}, "bader_charge_e": -1.12, "bader_charges_e": {"C1": -0.15, "H2": 0.03, "N3": -1.3, "C4": 0.21, "H5": 0.06, "H6": 0.03}, "work_function_eV": {"clean": 5.0, "with_it": 4.42}, "d_band_centre_of_the_bonded_atoms_when_clean_eV": -0.72, "largest_move_of_a_slab_atom_Å": 0.25, "wavenumbers_cm-1": "164 212 235 332 419 529 626 719 758 920 966 1121 1190 1232 1430 2877 2980 3073", "poses_and_their_eV_above_it_on_the_structures_mesh": [["C to 1 Al and 2 Co; N to 1 Al and 1 Co; C to 1 Co", 0.0], ["C to 1 Al and 2 Co; N to 1 Al", 0.31], ["C to 2 Al and 1 Co; N to 2 Al and 1 Co; C to 1 Co", 0.36]], "structure_Å": "C1 0.00 0.00 1.37; H2 0.60 -0.38 2.22; N3 -0.35 1.36 1.51; C4 0.64 2.21 1.98; H5 1.41 1.78 2.64; H6 0.31 3.22 2.26; Al(s) 1.76 -0.78 -0.04; Co(s) -0.73 -0.75 -0.17; Co(s) 0.90 1.58 0.04; Al(s) -1.71 1.69 0.09"}, "run_times": ["a search for a fragment's poses with the learned potential PET-MAD (70 atoms): 303 s on 16 vCPUs (AMD EPYC).", "relaxations with a learned potential, and not DFT (70 atoms): 24 s on one shared H100.", "rev-vdW-DF2 relaxation of a slab, 5 runs (64 to 70 atoms): 17 to 89 s each on 16 vCPUs (AMD EPYC, Intel Xeon).", "rev-vdW-DF2 single point on a slab, with a search for lower electronic states, 3 runs (64 to 70 atoms): 11 to 1,940 s each on 16 vCPUs (AMD EPYC, Intel Xeon).", "r²SCAN+rVV10 single point on a slab, with a search for lower electronic states, 2 runs (64 to 70 atoms): 62 to 87 s each on 16 vCPUs (AMD EPYC).", "optB88-vdW single point on a slab, with a search for lower electronic states, 2 runs (64 to 70 atoms): 23 to 27 s each on 16 vCPUs (AMD EPYC).", "RPBE single point on a slab, with a search for lower electronic states, 2 runs (64 to 70 atoms): 15 to 39 s each on 16 vCPUs (AMD EPYC, Intel Xeon).", "rev-vdW-DF2 force constants of an adsorbate by finite differences in the DFT code (70 atoms): 359 s on 16 vCPUs (AMD EPYC)."]}